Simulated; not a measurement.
{"property": "binding energies and charge levels of a defect pair", "host": "monoclinic HfO₂", "formula": "HfO2", "space_group": "P2_1/c", "defect": "Ca on a site of Hf next to Si on a site of Hf", "symbol": "Ca_Hf–Si_Hf", "method": "The defects' values and the gaps are calculated by DFT, and not measured. The main ones are the hybrid HSE06's, with PBE0's and r²SCAN's beside them where those were obtained. The program is the DFT code, a plane-wave PAW code, at 420 eV, with one mean-value k-point in each supercell. In every functional the cell is held at r²SCAN's lattice, and the host's sites and the distances between them are r²SCAN's. At each charge r²SCAN relaxed many starts in the small cell (sites, bonds made or broken, spins and random moves), and the best of those in the main cell. HSE06 then relaxed the best few at the charges that might be stable, with further starts where a carrier might settle on one atom. PBE0, whose gap is wider, relaxed HSE06's lowest states again. Charged cells have Kumagai and Oba's correction (Phys. Rev. B 89, 195205), by our own code, with the static permittivity. Band edges are the perfect crystal's in the same functional, a hybrid's from a coarse mesh plus r²SCAN's change to a fine one, and they aren't shifted to the measured gap. As a check of the size, r²SCAN's lowest structures were relaxed again in the large cell. There is no spin–orbit coupling, dispersion term or vibrational energy. Each run's spin is collinear and fixed. Open shells with no net spin were tried only on dangling bonds in a covalent crystal, or where some moments had turned over by themselves. Holes on separate anions were mostly tried only with parallel spins, so their net spin is undecided.", "known_error": "Against 60 measured levels of pairs, most of them in Si and none a deep one in an oxide, this method's HSE06 missed by 0.09 eV on average and by at most 0.42, so close levels or spins may be in the wrong order, and 14 of the 60 came out metastable or at or beyond a band's edge. Against 18 measured binding energies HSE06 missed by 0.21 eV on average and by at most 0.74, nearly always binding too strongly. Other functionals' values weren't checked against measurements. Levels in wide-gap oxides and nitrides are probably less sure, since they move with the share of exact exchange. The large cell moved about 95% of r²SCAN's levels and bindings by 0.09 eV or less, though it tends to move a layered host's further. Searching 61 defects again, with three times the random moves, found a lower state in HSE06 for 5 of them, by 0.2 to 0.5 eV, and at 7 of 183 stable charges.", "definitions": "The two parts are nearest neighbours of their kinds of site, and an interstitial lies beside its partner or on an atom beside it. A binding energy is the separate parts' energy less the pair's, so it's positive where they attract. At a fixed charge the parts share it in the cheapest way that their counted states allow, which may leave a hole (h⁺) or an electron (e⁻) to the crystal. At a given Fermi level each has its own stable charge, and electrons come and go at that level. A neutral defect is the lowest of its neutral state and its charged ones with their carriers given to the crystal, at the band's edge or self-trapped. Each charge has the lowest sites, shape and spin that were found for it, so a level may join states on unlike sites. Levels are thermodynamic. Stable charges, structures and unlabelled values are HSE06's. A level at or just beyond an edge is of a localised state, and may lie inside the real gap, above all where HSE06's is too narrow. Another functional's values are for the same charges, from its own valence band, and may lie outside its own gap. They're left out where no such state was obtained in it, or its lowest isn't counted. A state isn't counted if a carrier has over 30% of its weight spread on the far half of the atoms, so shallow, hydrogen-like levels are missing, and such a donor or acceptor shows as charged across the gap. Nor is one in which the host breaks down at an extreme charge, by joining its anions with more holes than the parts bring or by further atoms leaving their sites, though most that have a milder charge's shape do count, as do most pairs with v_O at +2. Such states weren't searched in full. A state's energy is its cell's less the perfect cell's, with its electrons exchanged at the valence band's top and no reservoir for its atoms. Its nearest atoms are in Å from its middle. An atom's moment is the spin in its share of the cell, which can be a neighbour's dangling bond's. A small v is a vacancy.", "notes_with_values_in_HSE06_unless_they_name_another_method": ["Some of these results are doubtful; see the notes after them."], "band_gap_eV": {"HSE06": 5.69, "PBE0": 6.45, "r2SCAN": 4.59}, "binding_energies": {"at_fixed_charge": [{"reaction": "Ca_Hf(0) + Si_Hf(+1) → Ca_Hf–Si_Hf(+1)", "binding_eV": {"HSE06": 1.27, "r2SCAN": 1.23}}, {"reaction": "Ca_Hf(0) + Si_Hf(0) → Ca_Hf–Si_Hf(0)", "binding_eV": {"HSE06": 1.41, "PBE0": 1.41, "r2SCAN": 1.4, "r2SCAN_in_the_large_cell": 1.36}}, {"reaction": "Ca_Hf(-2) + Si_Hf(0) → Ca_Hf–Si_Hf(-2)", "binding_eV": {"HSE06": 0.71, "PBE0": 0.72, "r2SCAN": 0.69, "r2SCAN_in_the_large_cell": 0.7}}, {"reaction": "Ca_Hf(-2) + Si_Hf(-1) → Ca_Hf–Si_Hf(-3)", "binding_eV": {"HSE06": 0.2, "PBE0": 0.21, "r2SCAN": 0.2, "r2SCAN_in_the_large_cell": 0.18}}, {"reaction": "Ca_Hf(-2) + Si_Hf(-2) → Ca_Hf–Si_Hf(-4)", "binding_eV": {"HSE06": -0.35, "PBE0": -0.36, "r2SCAN": -0.35, "r2SCAN_in_the_large_cell": -0.36}}], "by_fermi_level_in_HSE06": [{"fermi_level": "the host's own trapped hole's", "reaction": "Ca_Hf(0) + Si_Hf(+1) → Ca_Hf–Si_Hf(+1)", "doubt": "Undecided, since in HSE06 it would move by -1.1 eV with the rearranged states that aren't counted.", "binding_eV": {"HSE06": 1.27}}, {"fermi_level": "mid-gap", "reaction": "Ca_Hf(-2) + Si_Hf(0) → Ca_Hf–Si_Hf(-2)", "binding_eV": {"HSE06": 0.71}}, {"fermi_level": "the conduction band's bottom", "reaction": "Ca_Hf(-2) + Si_Hf(-2) → Ca_Hf–Si_Hf(-4)", "binding_eV": {"HSE06": -0.35}}], "between_neutral_defects_in_HSE06": {"binding_eV": {"HSE06": 1.41}, "with_their_carriers_in_the_crystal": []}}, "stable_charges_in_HSE06": [1, 0, -2, -3, -4], "charge_transition_levels": [{"transition": "(+1/0)", "above_valence_band_eV": {"HSE06": 0.56, "r2SCAN": -0.07}, "below_conduction_band_in_HSE06_eV": 5.12}, {"transition": "(0/-2)", "above_valence_band_eV": {"HSE06": 1.57, "PBE0": 1.95, "r2SCAN": 0.75, "r2SCAN_in_the_large_cell": 0.73}, "below_conduction_band_in_HSE06_eV": 4.12}, {"transition": "(-2/-3)", "above_valence_band_eV": {"HSE06": 5.22, "PBE0": 5.61, "r2SCAN": 4.38, "r2SCAN_in_the_large_cell": 4.45}, "below_conduction_band_in_HSE06_eV": 0.47}, {"transition": "(-3/-4)", "above_valence_band_eV": {"HSE06": 5.55, "PBE0": 5.95, "r2SCAN": 4.88, "r2SCAN_in_the_large_cell": 4.87}, "below_conduction_band_in_HSE06_eV": 0.14}], "levels_of_metastable_charges_between": [{"transition": "(0/-1)", "above_valence_band_eV": {"HSE06": 1.79, "r2SCAN": 0.79}, "below_conduction_band_in_HSE06_eV": 3.9}, {"transition": "(-1/-2)", "above_valence_band_eV": {"HSE06": 1.34, "r2SCAN": 0.71}, "below_conduction_band_in_HSE06_eV": 4.34}], "parts_alone": {"Ca_Hf": {"stable_charges_in_HSE06": [0, -2], "charge_transition_levels": [{"transition": "(0/-2)", "above_valence_band_eV": {"HSE06": 1.22, "PBE0": 1.6, "r2SCAN": 0.4, "r2SCAN_in_the_large_cell": 0.41}, "below_conduction_band_in_HSE06_eV": 4.47}], "levels_of_metastable_charges_between": [{"transition": "(0/-1)", "above_valence_band_eV": {"HSE06": 1.55, "PBE0": 1.93, "r2SCAN": 0.52, "r2SCAN_in_the_large_cell": 0.55}, "below_conduction_band_in_HSE06_eV": 4.13}, {"transition": "(-1/-2)", "above_valence_band_eV": {"HSE06": 0.89, "PBE0": 1.27, "r2SCAN": 0.27, "r2SCAN_in_the_large_cell": 0.26}, "below_conduction_band_in_HSE06_eV": 4.8}]}, "Si_Hf": {"stable_charges_in_HSE06": [1, 0, -1, -2], "charge_transition_levels": [{"transition": "(+1/0)", "above_valence_band_eV": {"HSE06": 0.7, "PBE0": 1.07, "r2SCAN": 0.11, "r2SCAN_in_the_large_cell": 0.09}, "below_conduction_band_in_HSE06_eV": 4.99}, {"transition": "(0/-1)", "above_valence_band_eV": {"HSE06": 4.7, "PBE0": 5.1, "r2SCAN": 3.89, "r2SCAN_in_the_large_cell": 3.93}, "below_conduction_band_in_HSE06_eV": 0.98}, {"transition": "(-1/-2)", "above_valence_band_eV": {"HSE06": 4.99, "PBE0": 5.39, "r2SCAN": 4.33, "r2SCAN_in_the_large_cell": 4.33}, "below_conduction_band_in_HSE06_eV": 0.69}]}}, "states": [{"method": "HSE06", "charge": 1, "stable_for_fermi_levels_eV": [0.0, 0.56], "net_spin_μB": 1, "structure": "One O lies between the sites, with 1 O at 1.45 Å, 1 Si at 1.80 Å and 2 Hf at 2.37 to 2.87 Å. One Ca lies on a 7-fold site of Hf, with 6 O at 2.20 to 2.36 Å. One Si lies 0.55 Å from a 7-fold site of Hf, with 5 O at 1.65 to 1.81 Å. A 3-fold site of O is empty, 1.19 Å from the O, 2.05 Å from the Ca and 2.45 Å from the Si. Its largest moments, in μB, are 0.80 on O.", "energy_eV": {"HSE06": 28999.011}, "of_which_Kumagai_Oba_correction_eV": -0.234, "nearest_atoms": ["O 0.99 -0.11 0.35", "Ca -1.88 1.35 0.01", "Si 0.97 -1.62 -0.64", "O 2.15 0.00 1.21", "O -0.56 -2.23 -0.64", "O 2.04 -2.57 -1.59", "O 0.45 -0.58 -2.01", "O 1.69 -2.46 0.80", "O -2.53 -0.14 -1.48", "O -0.45 2.86 -0.84", "O -0.95 2.19 1.87", "O -2.99 -0.19 1.26", "Hf 0.65 1.15 2.32", "O -3.46 2.63 1.08", "O -2.97 2.57 -1.69", "O 2.88 0.10 -1.52", "O -0.53 -0.42 2.86", "Hf 3.33 1.50 -0.06", "O 1.74 2.59 0.99"], "next_state_found": {"method": "HSE06", "higher_by_eV": {"HSE06": 1.25}, "net_spin_μB": 3, "structure": "One Ca lies on a 7-fold site of Hf, with 7 O at 2.24 to 2.81 Å. One Si lies 0.51 Å from a 7-fold site of Hf, with 5 O at 1.69 to 1.81 Å. Those two atoms are 4.17 Å apart. Its largest moments, in μB, are 0.86 on O, 0.73 on O, 0.56 on O, 0.41 on O, 0.22 on O and 0.15 on O."}}, {"method": "HSE06", "charge": 0, "stable_for_fermi_levels_eV": [0.56, 1.57], "net_spin_μB": 0, "structure": "One O lies between the sites, with 1 O at 1.45 Å, 1 Si at 1.80 Å and 2 Hf at 2.38 to 2.86 Å. One Ca lies on a 7-fold site of Hf, with 6 O at 2.18 to 2.36 Å. One Si lies 0.56 Å from a 7-fold site of Hf, with 5 O at 1.65 to 1.82 Å. A 3-fold site of O is empty, 1.20 Å from the O, 2.03 Å from the Ca and 2.46 Å from the Si.", "energy_eV": {"HSE06": 28999.573}, "of_which_Kumagai_Oba_correction_eV": 0, "nearest_atoms": ["O 0.98 -0.13 0.35", "Ca -1.83 1.39 0.00", "Si 0.96 -1.64 -0.64", "O 2.14 -0.02 1.21", "O -0.57 -2.25 -0.63", "O 2.02 -2.59 -1.59", "O 0.43 -0.59 -2.01", "O 1.68 -2.48 0.80", "O -0.61 3.04 -0.74", "O -2.52 -0.14 -1.47", "O -1.02 2.10 1.99", "Hf 0.64 1.13 2.34", "O -3.48 2.63 1.09", "O -2.99 -0.19 1.26", "O -3.03 2.55 -1.69", "O 2.86 0.08 -1.52", "O -0.52 -0.48 2.86", "O 1.69 2.55 1.01", "Hf 3.30 1.48 -0.06"], "next_state_found": {"method": "HSE06", "higher_by_eV": {"HSE06": 0.17}, "net_spin_μB": 0, "structure": "One O lies between the sites, with 1 O at 1.44 Å, 2 Hf at 2.24 to 2.36 Å and 1 Ca at 2.28 Å. One Ca lies on a 7-fold site of Hf, with 7 O at 2.20 to 2.39 Å. One Si lies on a 7-fold site of Hf, with 4 O at 1.64 to 1.71 Å. A 3-fold site of O is empty, 1.49 Å from the O, 2.08 Å from the Ca and 2.29 Å from the Si. Of the host's other atoms, these have drawn apart: Hf–O from 2.04 to 2.87 Å."}}, {"method": "HSE06", "charge": -1, "stable_for_fermi_levels_eV": null, "net_spin_μB": 1, "structure": "One Ca lies on a 7-fold site of Hf, with 7 O at 2.18 to 2.78 Å. One Si lies 0.46 Å from a 7-fold site of Hf, with 5 O at 1.67 to 1.84 Å. Those two atoms are 3.96 Å apart. Its largest moments, in μB, are 0.49 on O and 0.47 on O.", "energy_eV": {"HSE06": 29001.362}, "of_which_Kumagai_Oba_correction_eV": 0.42}, {"method": "HSE06", "charge": -2, "stable_for_fermi_levels_eV": [1.57, 5.22], "net_spin_μB": 0, "structure": "One Ca lies on a 7-fold site of Hf, with 7 O at 2.18 to 2.42 Å. One Si lies 0.56 Å from a 7-fold site of Hf, with 4 O at 1.61 to 1.71 Å. Those two atoms are 2.99 Å apart.", "energy_eV": {"HSE06": 29002.706}, "of_which_Kumagai_Oba_correction_eV": 1.013, "nearest_atoms": ["Ca -0.93 0.14 -1.17", "Si 0.93 -0.14 1.17", "O -0.32 0.86 0.93", "O 1.08 -0.78 -0.37", "O 0.30 -1.51 1.88", "O 1.97 0.81 2.14", "O 0.24 1.82 -1.91", "O -1.75 -1.36 -2.62", "O -2.16 -1.42 0.12", "O -2.67 1.40 -0.07", "O -2.20 1.31 -2.85", "O 2.73 1.47 -0.29", "O 2.75 -1.49 2.85"], "next_state_found": {"method": "HSE06", "higher_by_eV": {"HSE06": 0.16}, "net_spin_μB": 0, "structure": "One Ca lies on a 7-fold site of Hf, with 7 O at 2.20 to 2.49 Å. One Si lies 0.41 Å from a 7-fold site of Hf, with 5 O at 1.67 to 1.91 Å. Those two atoms are 3.73 Å apart."}}, {"method": "HSE06", "charge": -3, "stable_for_fermi_levels_eV": [5.22, 5.55], "net_spin_μB": 1, "structure": "One Ca lies on a 7-fold site of Hf, with 7 O at 2.19 to 2.38 Å. One Si lies 0.63 Å from a 7-fold site of Hf, with 3 O at 1.64 to 1.67 Å. Those two atoms are 2.91 Å apart. Its largest moments, in μB, are 0.60 on Si.", "energy_eV": {"HSE06": 29007.923}, "of_which_Kumagai_Oba_correction_eV": 1.769, "nearest_atoms": ["Ca -0.95 0.28 -1.06", "Si 0.95 -0.28 1.06", "O -0.22 0.86 1.07", "O 0.88 -0.88 -0.48", "O 0.33 -1.57 1.93", "O 0.30 1.94 -1.75", "O -1.66 -1.24 -2.52", "O -2.59 1.51 0.08", "O -2.13 1.44 -2.72", "O -2.11 -1.34 0.25", "O 2.27 1.46 2.73", "O 2.76 1.56 -0.08", "O 2.78 -1.28 2.97", "O 3.37 -1.38 0.05"], "next_state_found": {"method": "HSE06", "higher_by_eV": {"HSE06": 0.14}, "net_spin_μB": 1, "structure": "One Ca lies on a 7-fold site of Hf, with 7 O at 2.18 to 2.42 Å. One Si lies 0.65 Å from a 7-fold site of Hf, with 3 O at 1.63 to 1.70 Å. Those two atoms are 3.75 Å apart. Its largest moments, in μB, are 0.60 on Si."}}, {"method": "HSE06", "charge": -4, "stable_for_fermi_levels_eV": [5.55, 5.69], "net_spin_μB": 0, "structure": "One Ca lies on a 7-fold site of Hf, with 7 O at 2.18 to 2.44 Å. One Si lies 0.53 Å from a 7-fold site of Hf, with 3 O at 1.70 to 1.85 Å. Those two atoms are 3.70 Å apart.", "energy_eV": {"HSE06": 29013.472}, "of_which_Kumagai_Oba_correction_eV": 2.734, "nearest_atoms": ["Ca 1.19 -1.39 -0.27", "Si -1.19 1.39 0.27", "O 0.22 0.47 0.43", "O -0.49 2.81 -0.53", "O -0.90 2.00 2.00", "O -0.68 -2.46 -0.62", "O 1.94 -2.92 1.24", "O 0.44 -0.69 -2.35", "O 2.89 -0.16 -1.35", "O 2.39 -3.00 -1.52", "O 2.45 -0.24 1.47", "O -3.49 2.53 1.33", "O -2.48 -0.40 -1.48", "O -2.96 -0.48 1.44", "O -2.97 2.44 -1.69", "Hf 0.81 0.81 2.33"], "next_state_found": {"method": "HSE06", "higher_by_eV": {"HSE06": 0.05}, "net_spin_μB": 0, "structure": "One Ca lies on a 7-fold site of Hf, with 7 O at 2.20 to 2.38 Å. One Si lies 0.51 Å from a 7-fold site of Hf, with 3 O at 1.74 to 1.78 Å. Those two atoms are 2.97 Å apart."}}, {"method": "HSE06", "charge": -5, "stable_for_fermi_levels_eV": null, "net_spin_μB": 1, "structure": "One Si lies between the sites, with 2 O at 1.62 to 1.69 Å and 1 Hf at 2.74 Å. One Ca lies on a 7-fold site of Hf, with 7 O at 2.19 to 2.41 Å. A 7-fold site of Hf is empty, 1.71 Å from the Si and 3.94 Å from the Ca. Those two atoms are 3.01 Å apart. Its largest moments, in μB, are 0.38 on Si.", "energy_eV": {"HSE06": 29019.971}, "of_which_Kumagai_Oba_correction_eV": 3.726}, {"method": "HSE06", "charge": -6, "stable_for_fermi_levels_eV": null, "net_spin_μB": 0, "structure": "One Si lies between the sites, with 2 O at 1.66 to 1.73 Å and 2 Hf at 2.70 to 2.73 Å. One Ca lies on a 7-fold site of Hf, with 7 O at 2.19 to 2.37 Å. A 7-fold site of Hf is empty, 1.74 Å from the Si and 3.91 Å from the Ca. Those two atoms are 3.06 Å apart.", "energy_eV": {"HSE06": 29025.884}, "of_which_Kumagai_Oba_correction_eV": 4.98}], "search": {"charges_tried": [-6, -5, -4, -3, -2, -1, 0, 1], "r2SCAN_relaxations_in_the_small_cell": 536, "r2SCAN_relaxations_in_the_main_cell": 63, "HSE06_relaxations": 46}, "host_crystal": {"lattice": "relaxed in r²SCAN", "primitive_cell_Å": ["5.1140 0.0000 -0.0063", "0.0000 5.1815 0.0000", "-0.8642 0.0000 5.2243"], "atoms_Å": ["Hf 0.8923 0.2168 1.5230", "Hf 3.3574 4.9648 3.6950", "Hf 3.7896 2.8075 1.0828", "Hf 0.4602 2.3740 4.1351", "O -0.1845 3.8465 2.7241", "O 4.4343 1.3350 2.4938", "O 4.0022 1.2557 5.1060", "O 0.2476 3.9258 0.1120", "O 1.6318 0.8613 3.4243", "O 2.6180 4.3202 1.7937", "O 2.1859 3.4521 4.4058", "O 2.0639 1.7294 0.8121"], "static_permittivity_in_r2SCAN_xx_yy_zz": [19.8, 18.3, 15.0], "supercells": {"small": {"atoms": 96, "nearest_image_Å": 10.6}, "main": {"atoms": 144, "nearest_image_Å": 12.4, "matrix": [[-1, 2, -1], [1, 2, 1], [2, -1, -1]], "k_point": [0.23, -0.23, -0.208]}, "large": {"atoms": 288, "nearest_image_Å": 15.9}}}, "notes_on_the_results": {"notes_with_values_in_HSE06_unless_they_name_another_method": ["Ca_Hf–Si_Hf(+1) has more of the host's atoms off their sites than at -2, so its further carriers may be held by the rearranged host as much as by the defect.", "Ca_Hf–Si_Hf(+1) wasn't searched in full, and its shape wasn't carried to further charges.", "Ca_Hf–Si_Hf(0) has more of the host's atoms off their sites than at -2, so its further carriers may be held by the rearranged host as much as by the defect.", "Ca_Hf–Si_Hf(-3) has more electrons than such parts usually hold, near the conduction band, so some may be the host's own.", "Ca_Hf–Si_Hf(-4) has more electrons than such parts usually hold, near the conduction band, so some may be the host's own.", "Ca_Hf–Si_Hf(-4) has a charge correction of 2.7 eV, so its energy is less sure.", "Ca_Hf(0) has more of the host's atoms off their sites than at -2, so its further carriers may be held by the rearranged host as much as by the defect.", "Ca_Hf(+1) has a state in which atoms of the host have joined or left their sites to take the further holes, which isn't counted. It would lie under the less positive charges for a Fermi level below 0.74 eV.", "Ca_Hf(+2) has a state in which atoms of the host have joined or left their sites to take the further holes, which isn't counted. It would lie under the less positive charges for a Fermi level below 0.63 eV.", "Si_Hf(-2) has more electrons than such parts usually hold, near the conduction band, so some may be the host's own.", "In HSE06 the host traps a hole by itself, 0.10 eV from the band's edge, so a further one that a defect holds no more than 0.05 eV deeper isn't counted."]}, "run_times": ["search of many r²SCAN relaxations, four at a time, in the small cell, 11 runs (96 atoms): 1,890 to 5,254 s each on 16 vCPUs (AMD EPYC).", "r²SCAN relaxation, in the main cell, 65 runs: 79 to 438 s each on 8 vCPUs (AMD EPYC, Intel Xeon).", "HSE06 band edges, in the primitive cell (12 atoms): 17 s on 32 vCPUs (AMD EPYC).", "r²SCAN band edges, in the primitive cell, 2 runs (12 atoms): 8 to 42 s each on 32 vCPUs (AMD EPYC).", "HSE06 relaxation, in the main cell, 47 runs: 7 to 37 s each on one H100.", "r²SCAN relaxation, in the large cell: 94 s on 32 vCPUs (AMD EPYC).", "r²SCAN relaxation, in the large cell, 4 runs: 7 to 11 s each on one H100.", "PBE0 relaxation, in the main cell, 5 runs: 6 to 9 s each on one H100.", "PBE0 band edges, in the primitive cell (12 atoms): 15 s on 32 vCPUs (AMD EPYC)."]}